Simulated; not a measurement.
{"formula": "Cu2CoSnS4", "space_group": "I-42m", "property": "the optical frequencies, with the atoms that move in each", "method": {"name": "lattice dynamics at Γ, starting from the crystal as relaxed in MS2", "program": "VASP 6.6.1", "run_in": "MS2", "as_run": ["VASP calculated the vibrations at Γ from displacements in MS2, for the relaxed crystal, in its magnetic order and averaged over that order's domains."], "in_general": "The harmonic frequencies at the zone centre of the primitive cell are calculated in the ground state's own method and magnetic order, for a metal or an insulator. They leave out the longitudinal shift, anharmonicity and the rest of the zone, so they can't show that a crystal is stable. Against 15 or more crystals' measurements, r²SCAN's and HSE06's highest frequency was typically 2 or 3% off, more if soft. Our DFT code gives the force constants, or VASP the forces on displaced atoms, from which our own scripts take them. The scripts impose the crystal's symmetry and the acoustic sum rule, and find the modes."}, "notes": ["VASP calculated the vibrations at Γ from displacements in MS2, for the relaxed crystal, in its magnetic order and averaged over that order's domains."], "structure": {"cell": {"a": 5.406, "c": 10.734}, "sites": [["Cu", "4d", 0, 0.5, 0.25], ["Co", "2a", 0, 0, 0], ["Sn", "2b", 0, 0, 0.5], ["S", "8i", 0.2364, 0.2364, 0.1325]], "relaxed_in": "MS2", "starting_structure": "a measured one from the Crystallography Open Database"}, "values": {"lowest_optical_vibration_at_Γ_in_cm⁻¹": 74, "highest_vibration_at_Γ_without_the_longitudinal_shift_in_cm⁻¹": 339}, "notes_on_the_results": {"notes": ["Optical vibrations at Γ in cm⁻¹, each with the element that has the largest share of its kinetic energy: 74 (×2, 47% Cu), 80 (89% Cu), 102 (×2, 59% Cu), 105 (48% Sn), 156 (67% Cu), 167 (×2, 39% Cu), 257 (×2, 73% S), 278 (100% S), 283 (100% S), 304 (89% S), 308 (100% S), 309 (×2, 77% S), 312 (60% S), 324 (×2, 82% S), 339 (84% S). In a polar crystal these are the transverse frequencies.", "Each element's frequency in cm⁻¹, if one of its atoms moved in every primitive cell, all in step, with the other atoms held, as a root mean square over sites and directions: Cu 135, Co 195, Sn 159 and S 277. The root mean square of all the frequencies at Γ, with the three acoustic ones as zero, is 225 cm⁻¹."]}, "run_times": {"this_calculation": ["VASP, MS2 forces in one displaced cell for Γ phonons, 26 runs (16 atoms, 120 k-points, spin-polarised): 31 min to 1.8 h each on 16 vCPUs, summing to 22 h."]}}